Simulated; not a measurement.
{"formula": "Rb2GeCl5F", "space_group": "I4mm", "property": "spin–orbit splittings at the band edges", "method": {"name": "r²SCAN with spin–orbit coupling", "program": "dft", "known_error": "In our tests on 11 semiconductors with no atom heavier than tellurium, r²SCAN's split-off energies were typically 5% under the measured ones (in Carrier and Wei, arXiv:cond-mat/0403409), while its gaps are usually too narrow, and its spin splittings have had only one test against measurement (Sakano et al., arXiv:1205.3005)."}, "notes": ["The bands, and so the gap, were made self-consistent with spin–orbit coupling, with no atom moved.", "The remaining notes are on the crystal's structure and ground state.", "The gap of a halide in r²SCAN+rVV10 is typically 25 to 35% too narrow, by our tests."], "structure": {"cell": {"a": 6.906, "c": 9.605}, "sites": [["Rb", "4b", 0, 0.5, 0], ["Ge", "2a", 0, 0, 0.2491], ["Cl", "2a", 0, 0, 0.4884], ["Cl", "8c", 0.2363, 0.2363, 0.2482], ["F", "2a", 0, 0, 0.0622]], "relaxed_in": "r²SCAN+rVV10", "starting_structure": "a calculated one from the Alexandria database"}, "values": {"r²SCAN_gap_without_the_coupling_eV": 2.85, "r²SCAN_gap_with_the_coupling_eV": 2.85, "valence_top_at": "Γ", "conduction_bottom_at": "Γ", "valence_spin_splitting_meV": 0, "valence_spin_splitting_coefficient_α_eV_Å": "under 0.05", "conduction_spin_splitting_meV": 0, "conduction_spin_splitting_coefficient_α_eV_Å": "under 0.05"}, "ground_state": {"method": "r²SCAN+rVV10", "program": "dft", "energy_above_hull_meV_per_atom": 21, "magnetic_order": "none"}, "notes_on_the_results": {"notes": ["Without the coupling, the valence edge at Γ has three levels within 190 meV. With it, the second pair of levels there lies 168 meV lower than the first, and the third 223 meV lower. The closest fit to one threefold level has a split-off energy of 73 meV. That doesn't count as a value, since unrelated levels can fit an energy so far under their spread by chance.", "Without the coupling, the conduction edge isn't a threefold level that lies clear of the other bands, so it gets no split-off energy.", "Spins at the valence edge: the band's two branches lie within 1 meV of each other. Near Γ they have no splitting that is linear in k, or one with a coefficient under 0.05 eV Å. The fit gives about 0.008, which is too small to be resolved here.", "Spins at the conduction edge: the band's two branches lie within 1 meV of each other. Near Γ they have no splitting that is linear in k, or one with a coefficient under 0.05 eV Å."]}, "run_times": {"this_property": ["r²SCAN single point, 2 runs (9 atoms): 10 s (75 k-points) and 13 s (192 k-points) on 4 vCPUs (Intel Xeon).", "r²SCAN single point with band energies, 2 runs (9 atoms, 75 k-points): 9 s (bands at 3 k-points) and 16 s (bands at 34 k-points) on 4 vCPUs (Intel Xeon).", "r²SCAN+SOC single point with band energies (9 atoms, 75 k-points, with a search for the band edges over many further k-points): 33 s on 16 vCPUs (Intel Xeon).", "Together these used 12 vCPU-minutes."]}}